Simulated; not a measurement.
{"material": "amorphous SiO₂/largely crystalline HfO₂ with an oxide layer of 75% Na and 25% Li", "family": "dipole layers between amorphous silica and largely crystalline hafnia", "design": {"dopant": "Li", "codopant": "Na", "share": 75}, "added_cations_1e14_per_cm2": {"Li": 1.81, "Na": 5.44}, "method": "Learned potentials made this structure. NEP89 quenched the two films, and PET-MAD relaxed them, and then, with every mass set to 25 u, melted the middle of the stack at 5000 K, held it at 3200 K for 4.5 ps, cooled it to 1400 K in 9 ps and then to 100 K, and relaxed it. r²SCAN at 500 eV (PAW, Γ point, dipole correction) then relaxed it for up to 12 steps, towards 0.12 eV/Å. Atoms tagged 0 stayed where the potentials put them, and those tagged 2 moved as one body. The undoped stacks' and crystalline oxides' values were calculated beforehand in the DFT code, with the same PAW files. A threshold shift is the vacuum step of a blank, which is the same stack with a layer of HfO₂, less this stack's.", "check_against_measurements": "This method missed its check: for six elements, differences between mean shifts were 0.32 V off, where 0.25 was allowed and predicting no change gives 0.44. That supports a large change's direction, and not its size. The other quantities are unchecked. No measured shift was compared for Li. No measured shift was compared for Na.", "limits": "There is no silicon channel, gate metal or fixed charge, and the layer was put at the interface by hand. The potentials have no explicit long-range electrostatics. PET-MAD's energies favour large dipoles more than r²SCAN's do, so it probably exaggerates differences between layers. The slab's free faces can set its gap. The melt's height is fixed by an assumed volume for each oxide, which the added thickness mostly repeats.", "note": "This is one small glass. Its step scatters from glass to glass by 0.6 to 1.2 V, depending on the layer, so only the mean of many is a prediction. A state's shares are as the DFT code divides it among the atoms, and another division would give other shares.", "zero_of_the_shifts": "The blank only adds HfO₂ to HfO₂, which should shift nothing, yet its vacuum step lies 0.26 ± 0.05 V from that of the stack with no layer, for an unknown cause. So the zero of these shifts is unsure by about that much, and those from the blank were mostly more negative than the measured ones.", "threshold_shift_of_all_cells_V": {"mean": -1.454, "standard_error": 0.088, "cells": 125, "mean_from_the_stack_with_no_layer": -1.189}, "r2SCAN": {"vacuum_step_hafnia_less_silica_eV": 2.169, "slab_gap_eV": 1.807, "highest_filled_state_shares": {"O": 0.92, "Si": 0.0, "Hf": 0.04, "Li": 0.01, "Na": 0.03}, "lowest_empty_state_shares": {"O": 0.64, "Si": 0.29, "Hf": 0.0, "Li": 0.02, "Na": 0.04}, "threshold_shift_V": -3.053, "largest_force_left_eV_per_angstrom": 0.116, "dopants": {"Li": {"effective_coordination_number": 2.4, "oxygen_bond_angstrom": 1.899, "share_of_its_oxygens_on_Si": 0.4, "share_of_its_oxygens_on_Hf": 0.6}, "Na": {"effective_coordination_number": 2.95, "oxygen_bond_angstrom": 2.245, "share_of_its_oxygens_on_Si": 0.09, "share_of_its_oxygens_on_Hf": 0.91}}, "Si_O_Si_bridges": 47, "oxygens_on_one_Si": 2, "O_O_bonds": 0}, "structure_from_the_learned_potentials": {"cell_angstrom": [10.5, 10.5, 28.0], "elements": "O Si O O O O Si O O O Si O O Si O O Si Si Si O O Si O O O Si Si O Si O O O Si O O Si Si O O Si O Si O Si O O O O Si Si O O Si O O Si O O Si O O O O O O O Si O O O Si O O O Hf O O O O O Hf O O Hf O O Hf O O O Hf O O O Hf O O O Hf O Hf O O O O O O O O O O O Hf O O Hf Hf Hf O O Hf O O Hf Hf Hf Hf Hf Hf Hf O O O Hf Hf Hf O O O O O O Hf O Li O Na O Na Na O Na Na O Na Li", "tags": "010010001011001101110100101100110100100110001000000100100001011101101111112212221112112212212112212111222112122222112122222121222111111121111212111111111111", "positions_angstrom": [[7.891, 5.193, 6.37], [9.35, 1.748, 10.44], [6.822, 0.282, 8.099], [1.609, 0.13, 8.05], [1.765, 2.127, 10.255], [0.536, 1.276, 5.928], [8.693, 3.921, 7.034], [8.406, 7.182, 8.071], [3.5, 9.112, 11.952], [0.491, 7.145, 7.963], [8.787, 4.642, 10.145], [7.797, 1.716, 9.944], [2.058, 3.404, 5.42], [9.74, 7.282, 9.01], [9.577, 6.095, 10.183], [7.098, 8.849, 9.91], [4.563, 2.6, 8.308], [2.426, 7.991, 11.497], [3.42, 5.168, 12.728], [7.218, 4.769, 10.637], [5.439, 8.671, 7.803], [9.995, 9.302, 11.253], [3.94, 5.146, 5.281], [1.858, 6.798, 5.69], [2.549, 4.884, 9.573], [4.308, 0.776, 5.98], [5.956, 5.748, 11.027], [0.938, 8.716, 11.846], [6.03, 9.64, 8.953], [7.02, 7.79, 5.897], [4.866, 0.983, 17.1], [4.566, 1.117, 12.274], [7.302, 1.797, 8.366], [9.93, 8.719, 9.744], [4.41, 7.724, 5.535], [0.564, 7.515, 6.367], [7.158, 8.528, 11.496], [9.622, 7.086, 5.739], [4.414, 2.258, 5.231], [2.691, 3.481, 10.4], [9.811, 0.454, 11.376], [1.221, 1.483, 8.852], [6.127, 2.892, 8.406], [3.434, 6.524, 6.017], [4.977, 5.058, 12.131], [3.928, 3.719, 7.354], [5.436, 10.142, 5.622], [4.317, 1.161, 7.571], [8.194, 6.815, 6.49], [3.628, 3.622, 5.765], [8.135, 2.38, 7.082], [2.651, 6.624, 12.389], [0.884, 2.815, 6.349], [3.536, 6.479, 7.627], [10.125, 1.421, 9.066], [1.424, 10.497, 6.428], [8.848, 4.271, 8.594], [2.868, 0.084, 5.692], [5.616, 8.594, 6.186], [9.489, 3.338, 10.932], [0.703, 9.109, 6.109], [6.679, 7.001, 11.754], [2.677, 3.922, 11.946], [4.937, 10.225, 10.007], [10.112, 3.799, 6.26], [4.114, 2.838, 9.859], [3.412, 6.238, 9.206], [1.507, 2.741, 7.865], [4.954, 6.123, 9.801], [8.696, 8.694, 12.047], [4.734, 10.188, 11.666], [2.658, 7.499, 9.962], [4.841, 8.995, 17.016], [8.357, 6.276, 17.063], [10.074, 0.671, 21.24], [8.327, 10.055, 20.953], [10.128, 0.926, 18.911], [6.575, 9.733, 22.764], [8.326, 7.331, 20.761], [8.322, 2.082, 20.753], [10.072, 4.896, 17.257], [6.534, 3.429, 18.837], [10.127, 3.43, 18.766], [4.824, 8.585, 22.342], [10.095, 6.214, 19.064], [6.108, 9.471, 12.268], [1.323, 8.587, 22.345], [1.323, 4.808, 20.955], [1.841, 1.214, 17.006], [4.824, 10.056, 20.95], [8.323, 3.332, 22.339], [6.554, 6.206, 19.04], [8.324, 4.806, 20.953], [1.413, 6.284, 17.061], [8.355, 7.58, 18.578], [3.075, 2.04, 22.709], [3.078, 7.291, 22.718], [10.078, 4.585, 15.302], [6.574, 5.92, 21.244], [3.122, 0.894, 19.151], [9.923, 10.301, 17.167], [8.095, 1.072, 17.125], [4.822, 4.808, 20.954], [6.571, 7.292, 22.712], [6.573, 2.04, 22.707], [3.064, 6.189, 19.15], [3.401, 5.001, 14.284], [4.82, 7.332, 20.758], [3.051, 8.689, 18.868], [4.822, 2.082, 20.753], [10.07, 2.039, 22.712], [1.323, 10.057, 20.952], [3.073, 0.671, 21.238], [1.32, 7.334, 20.763], [1.377, 9.168, 16.9], [8.314, 2.39, 18.643], [8.325, 8.584, 22.344], [3.078, 4.93, 17.592], [3.072, 9.733, 22.765], [1.32, 2.084, 20.755], [4.822, 3.332, 22.339], [10.076, 9.731, 22.768], [10.071, 7.289, 22.721], [1.269, 7.636, 18.562], [10.073, 5.922, 21.247], [1.388, 2.342, 18.621], [1.322, 3.335, 22.341], [6.576, 0.669, 21.237], [3.072, 5.923, 21.246], [6.539, 10.185, 17.531], [10.069, 8.714, 18.688], [4.7, 6.25, 17.134], [4.7, 3.739, 17.098], [6.568, 4.917, 17.261], [4.839, 7.577, 18.63], [4.83, 2.347, 18.633], [6.573, 4.481, 22.767], [6.581, 8.716, 18.905], [6.527, 0.906, 19.148], [3.083, 3.469, 19.025], [6.487, 4.914, 15.3], [10.073, 4.48, 22.769], [3.134, 10.2, 17.513], [3.072, 4.481, 22.769], [5.352, 2.375, 11.272], [8.295, 3.754, 17.14], [5.015, 6.566, 14.991], [1.459, 3.757, 17.055], [1.35, 5.718, 14.824], [1.216, 9.955, 14.596], [10.231, 0.754, 15.457], [8.718, 2.544, 15.3], [4.898, 3.309, 14.934], [8.237, 9.073, 16.972], [8.36, 5.872, 14.764], [0.929, 2.314, 15.772]]}, "structure_after_r2SCAN": {"cell_angstrom": [10.5, 10.5, 28.0], "elements": "O Si O O O O Si O O O Si O O Si O O Si Si Si O O Si O O O Si Si O Si O O O Si O O Si Si O O Si O Si O Si O O O O Si Si O O Si O O Si O O Si O O O O O O O Si O O O Si O O O Hf O O O O O Hf O O Hf O O Hf O O O Hf O O O Hf O O O Hf O Hf O O O O O O O O O O O Hf O O Hf Hf Hf O O Hf O O Hf Hf Hf Hf Hf Hf Hf O O O Hf Hf Hf O O O O O O Hf O Li O Na O Na Na O Na Na O Na Li", "tags": "010010001011001101110100101100110100100110001000000100100001011101101111112212221112112212212112212111222112122222112122222121222111111121111212111111111111", "positions_angstrom": [[7.891, 5.193, 6.37], [9.364, 1.737, 10.431], [6.822, 0.282, 8.099], [1.609, 0.13, 8.05], [1.755, 2.142, 10.247], [0.536, 1.276, 5.928], [8.693, 3.921, 7.034], [8.406, 7.182, 8.071], [3.516, 9.14, 11.911], [0.491, 7.145, 7.963], [8.823, 4.641, 10.149], [7.828, 1.717, 9.916], [2.058, 3.404, 5.42], [9.74, 7.282, 9.01], [9.629, 6.086, 10.161], [7.095, 8.844, 9.893], [4.563, 2.6, 8.308], [2.47, 8.001, 11.464], [3.483, 5.176, 12.725], [7.272, 4.821, 10.633], [5.439, 8.671, 7.803], [10.009, 9.281, 11.241], [3.94, 5.146, 5.281], [1.858, 6.798, 5.69], [2.535, 4.906, 9.576], [4.308, 0.776, 5.98], [5.979, 5.748, 11.015], [0.958, 8.665, 11.76], [6.03, 9.64, 8.953], [7.02, 7.79, 5.897], [4.968, 0.785, 17.308], [4.515, 1.155, 12.245], [7.302, 1.797, 8.366], [9.907, 8.728, 9.712], [4.41, 7.724, 5.535], [0.564, 7.515, 6.367], [7.144, 8.556, 11.493], [9.622, 7.086, 5.739], [4.414, 2.258, 5.231], [2.686, 3.494, 10.392], [9.829, 0.438, 11.344], [1.221, 1.483, 8.852], [6.127, 2.892, 8.406], [3.434, 6.524, 6.017], [5.027, 4.95, 12.068], [3.928, 3.719, 7.354], [5.436, 10.142, 5.622], [4.317, 1.161, 7.571], [8.194, 6.815, 6.49], [3.628, 3.622, 5.765], [8.135, 2.38, 7.082], [2.775, 6.616, 12.291], [0.884, 2.815, 6.349], [3.536, 6.479, 7.627], [10.13, 1.421, 9.042], [1.424, 10.497, 6.428], [8.848, 4.271, 8.594], [2.868, 0.084, 5.692], [5.616, 8.594, 6.186], [9.516, 3.33, 10.917], [0.703, 9.109, 6.109], [6.605, 7.044, 11.738], [2.739, 3.91, 11.943], [4.924, 10.226, 9.976], [10.112, 3.799, 6.26], [4.094, 2.85, 9.84], [3.426, 6.246, 9.214], [1.507, 2.741, 7.865], [4.972, 6.095, 9.777], [8.693, 8.682, 12.008], [4.734, 10.235, 11.64], [2.7, 7.539, 9.91], [4.931, 8.785, 17.182], [8.441, 6.087, 17.26], [10.168, 0.498, 21.433], [8.42, 9.881, 21.146], [10.238, 0.744, 19.075], [6.668, 9.559, 22.958], [8.419, 7.158, 20.954], [8.416, 1.908, 20.947], [10.142, 4.707, 17.477], [6.611, 3.264, 19.026], [10.216, 3.243, 18.954], [4.917, 8.412, 22.535], [10.182, 6.036, 19.238], [6.125, 9.549, 12.234], [1.416, 8.414, 22.539], [1.416, 4.635, 21.149], [1.999, 1.038, 17.14], [4.917, 9.882, 21.144], [8.417, 3.159, 22.533], [6.645, 6.029, 19.214], [8.418, 4.633, 21.147], [1.51, 6.1, 17.27], [8.433, 7.393, 18.779], [3.168, 1.866, 22.902], [3.172, 7.118, 22.911], [10.147, 4.4, 15.498], [6.667, 5.747, 21.438], [3.2, 0.727, 19.338], [9.963, 10.097, 17.371], [8.184, 0.874, 17.325], [4.915, 4.634, 21.148], [6.664, 7.119, 22.906], [6.666, 1.867, 22.901], [3.144, 6.034, 19.355], [3.51, 5.02, 14.27], [4.913, 7.159, 20.951], [3.15, 8.52, 19.077], [4.915, 1.908, 20.947], [10.164, 1.865, 22.906], [1.417, 9.883, 21.146], [3.167, 0.498, 21.432], [1.414, 7.161, 20.956], [1.472, 8.982, 17.125], [8.388, 2.206, 18.842], [8.419, 8.411, 22.537], [3.15, 4.745, 17.842], [3.166, 9.56, 22.959], [1.414, 1.91, 20.949], [4.916, 3.159, 22.533], [10.169, 9.558, 22.962], [10.164, 7.116, 22.915], [1.357, 7.465, 18.765], [10.167, 5.749, 21.441], [1.479, 2.138, 18.802], [1.415, 3.161, 22.535], [6.669, 0.496, 21.431], [3.166, 5.749, 21.44], [6.623, 9.996, 17.733], [10.137, 8.54, 18.867], [4.763, 6.053, 17.36], [4.768, 3.55, 17.294], [6.642, 4.744, 17.478], [4.92, 7.397, 18.843], [4.917, 2.165, 18.837], [6.666, 4.307, 22.96], [6.66, 8.545, 19.106], [6.624, 0.744, 19.334], [3.157, 3.286, 19.236], [6.525, 4.817, 15.489], [10.166, 4.306, 22.963], [3.242, 10.013, 17.727], [3.165, 4.307, 22.962], [5.034, 2.738, 11.677], [8.364, 3.564, 17.329], [5.101, 6.568, 15.302], [1.542, 3.571, 17.233], [1.486, 5.425, 15.13], [1.511, 9.951, 15.041], [10.302, 0.564, 15.662], [8.801, 2.338, 15.516], [4.921, 3.311, 15.14], [8.299, 8.861, 17.141], [8.448, 5.709, 15.028], [0.986, 2.124, 16.004]]}, "run_times": ["melt and quench of 2 cells with the learned potential PET-MAD, 64 runs (156 atoms): 2,071 to 7,393 s each on 4 vCPUs (AMD EPYC, Intel Xeon).", "r²SCAN relaxation, 126 runs (156 atoms): 105 to 1,042 s each on 16 vCPUs (AMD EPYC, Intel Xeon).", "HSE06 single point, 4 runs (156 atoms): 309 to 415 s each on 16 vCPUs (AMD EPYC)."]}